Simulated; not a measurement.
{"formula": "Ba6Ni5O15", "space_group": "R32", "property": "Bader charges", "method": {"name": "r²SCAN+U (U = 2.4 eV on Ni), with Bader's analysis of the density", "program": "our DFT code", "known_error": "In our tests on over 100 crystals, our DFT code's and VASP's mean charges of an element differed by 0.01 e in the median, and by about 0.3 e at most, in perchlorates, where our DFT code's match a calculation with all the electrons."}, "notes": ["Sites are numbered by element in the order of the structure's list, and are given only where an element's atoms differ by 0.05 e or more.", "A Bader charge is not an oxidation state: in a salt it's usually smaller, and in an alloy it also counts how the atoms share the space.", "Our own script averages the atoms' charges, and gives any maximum of the density on a bond between two like atoms of a non-metal or metalloid to those atoms.", "The remaining notes are on the crystal's structure and ground state.", "In our tests on oxides of divalent Mn or Ni, the gap in r²SCAN with a U was mostly too narrow, by up to 1.8 eV.", "r²SCAN+U can choose the wrong magnetic order, or give one to a crystal that really has none."], "caution": "The crystal's structure or ground state is in some doubt; see the notes after the results.", "values": {"mean_charges_e": {"Ba": 1.6, "Ni": 1.44, "O": -1.12}, "charges_of_unlike_sites_e": {"Ni1": 1.23, "Ni2": 1.48, "Ni3": 1.5, "O1": -1.06, "O2": -1.11, "O3": -1.16}, "mean_basin_volumes_Å3": {"Ba": 22.6, "Ni": 7.6, "O": 12.6}}, "structure": {"cell": {"a": 9.937, "c": 12.726}, "sites": [["Ba", "9d", 0.6487, 0, 0], ["Ba", "9e", 0.3356, 0, 0.5], ["Ni", "3a", 0, 0, 0], ["Ni", "6c", 0, 0, 0.2099], ["Ni", "6c", 0, 0, 0.4049], ["O", "9e", 0.8564, 0, 0.5], ["O", "18f", 0.0076, 0.1499, 0.6865], ["O", "18f", 0.014, 0.8596, 0.1239]], "relaxed_in": "r²SCAN+U (U = 2.4 eV on Ni)", "starting_structure": "a calculated one from the Materials Project"}, "ground_state": {"method": "r²SCAN+U", "program": "our DFT code", "energy_above_hull_meV_per_atom": 0, "magnetic_order": "ferromagnetic", "kind_of_order_is_decided_in_this_method": false}, "notes_on_the_results": {"notes": ["The remaining notes are on the crystal's structure and ground state.", "The magnetic order is undecided, since the lowest states are too close to rank with confidence. The spins lie 7.1 Å or more apart and hardly couple, so they would be paramagnetic at all but the lowest temperatures."]}, "run_times": {"this_property": ["Our DFT code, r²SCAN+U single point with Bader charges (26 atoms, 128 k-points, spin-polarised): 65 s on 16 vCPUs (AMD EPYC)."]}}